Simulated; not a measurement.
{"formula": "MnZrF6·5H2O", "space_group": "C2", "property": "refractive index and optical absorption", "method": {"name": "r²SCAN+U+rVV10 by independent particles, moved to HSE06's gap, without excitons, local fields, phonons or spin–orbit coupling", "program": "dft", "known_error": "We have no test on magnets, and in our tests on 54 other crystals with direct gaps over 1.2 eV, it missed the refractive index measured below the gap by 3% on average."}, "notes": ["In a magnet one shift for all transitions is crude, and those within an ion's own shell, which colour many such crystals, are missing. Local fields would lower the index and the absorption most for light polarised perpendicular to its chains.", "The onsets share the error of HSE06's gap. We have no test on such salts of divalent manganese, and in our tests on ten ionic halides without moments, to which it gave 4 to 6 eV, HSE06 was 1.1 to 2.6 eV narrower than the measured band gap.", "The remaining notes are on the crystal's structure and ground state.", "In our tests on five chlorides and bromides, the gap in r²SCAN with a U was up to 1.5 eV too narrow. We have tested no fluoride, whose gap may be several eV too narrow.", "r²SCAN+U+rVV10 can choose the wrong magnetic order, or give one to a crystal that really has none."], "caution": "Some of these results are doubtful; see the notes after them.", "values": {"refractive_index_at_long_wavelengths": 1.5, "electronic_permittivity": 2.24, "refractive_index_at_589_nm": 1.5, "refractive_index_at_589_nm_by_polarisation": {"along b": 1.49, "nearly perpendicular to the ab plane": 1.5, "at 3° from a": 1.52}, "birefringence_at_long_wavelengths": 0.025, "birefringence_at_589_nm": 0.026, "abbe_number": 77, "onset_of_direct_absorption_at_1_per_μm_eV": 6.62, "onset_above_band_gap_eV": 0.89, "onset_of_direct_absorption_at_10_per_μm_eV": 8.8, "direct_absorption_at_589_nm_per_μm": 0, "efficiency_of_an_ideal_solar_cell_0.5_μm_thick_by_direct_absorption_percent": 0.0}, "structure": {"cell": {"a": 15.563, "b": 7.482, "c": 8.67, "beta": 122.87}, "sites": [["Mn", "4c", 0.2284, 0.0005, 0.771], ["Zr", "2a", 0, 0.2499, 0], ["Zr", "2a", 0, 0.7515, 0], ["O", "4c", 0.1226, 0.488, 0.503], ["O", "4c", 0.1286, 0.7693, 0.7163], ["O", "4c", 0.128, 0.2261, 0.7118], ["O", "4c", 0.2061, 0.9988, 0.5087], ["O", "4c", 0.2449, 0.5004, 0.9465], ["H", "4c", 0.0659, 0.2133, 0.7157], ["H", "4c", 0.0675, 0.7906, 0.7211], ["H", "4c", 0.076, 0.4896, 0.3689], ["H", "4c", 0.1145, 0.3109, 0.6128], ["H", "4c", 0.1143, 0.6031, 0.5467], ["H", "4c", 0.1407, 0.9762, 0.3959], ["H", "4c", 0.1694, 0.6789, 0.812], ["H", "4c", 0.1943, 0.0018, 0.0613], ["H", "4c", 0.2064, 0.3931, 0.8783], ["H", "4c", 0.239, 0.4908, 0.515], ["F", "4c", 0.0097, 0.5014, 0.1435], ["F", "4c", 0.0203, 0.1839, 0.2437], ["F", "4c", 0.0248, 0.8187, 0.2484], ["F", "4c", 0.0897, 1.0003, 0.0683], ["F", "4c", 0.1501, 0.6866, 0.1136], ["F", "4c", 0.1503, 0.315, 0.1129]], "relaxed_in": "r²SCAN+U+rVV10 (U = 1.7 eV on Mn)", "starting_structure": "a calculated one from the Materials Project"}, "ground_state": {"method": "r²SCAN+U+rVV10", "program": "dft", "energy_above_hull_meV_per_atom": 0, "magnetic_order": "antiferromagnetic"}, "notes_on_the_results": {"notes": ["Every transition is moved up by 1.23 eV, which makes the least direct gap 5.74 eV, as in HSE06. That is also its band gap, to within 0.02 eV.", "The transition across r²SCAN+U+rVV10's least direct gap, at Γ, is forbidden or nearly so: its Kane energy 2|p|²/m is under 0.01 eV. The first transition at that point whose mean Kane energy is 1 eV or more lies 2.71 eV higher.", "Direct absorption that is under 1 per μm, but can still matter in a thick piece, begins at the least direct gap of 5.74 eV.", "Some polarisation reaches 1 per μm at 5.87 eV, but from 6.04 to 6.60 eV none does, and only at 6.91 eV do they all. The first polarisation lies perpendicular to the bc plane and the last along c, 85° apart. In between, the strongest absorption falls back to 0.31 per μm, at 6.21 eV.", "Up to 13 eV, the mean ε₂, smoothed, has peaks of 0.23 at 7.3 eV, 2.1 at 9.6 eV and 2.3 at 11.9 eV.", "A weaker band lies below the main absorption, and the onset at 1 per μm may be either's."]}, "run_times": {"this_property": ["HSE06 single point with band energies (46 atoms, 16 k-points, bands at 6 k-points, spin-polarised): 2.1 min on 16 vCPUs (AMD EPYC).", "r²SCAN+U+rVV10 single point with independent-particle optics, 2 runs (46 atoms, 120 k-points, spin-polarised): 4.1 min (1 k-point for the optics, 93 empty bands) and 36 min (127 empty bands) on 16 vCPUs (AMD EPYC).", "Together these used 11 vCPU-hours."]}}